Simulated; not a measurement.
{"formula": "BaY2O4", "space_group": "Pnma", "property": "a calculation that gave no result", "of": {"calculation": "a search for hops in a learned potential", "settings": {"ion": "O", "by": "interstitial"}}, "method": {"name": "a search for hops in a learned potential, for the crystal as relaxed in r²SCAN", "program": "UPET 0.3.1, and the DFT code"}, "notes": ["The remaining notes are on the crystal's structure and ground state.", "The gap in r²SCAN is typically 20 to 30% too narrow, by our tests."], "caution": "The crystal's structure or ground state is in some doubt; see the notes after the results.", "structure": {"cell": {"a": 10.412, "b": 3.455, "c": 12.127}, "sites": [["Ba", "4c", 0.2468, 0.25, 0.1491], ["Y", "4c", 0.0735, 0.25, 0.3889], ["Y", "4c", 0.078, 0.25, 0.8911], ["O", "4c", 0.0709, 0.25, 0.5742], ["O", "4c", 0.2906, 0.25, 0.8405], ["O", "4c", 0.384, 0.25, 0.5183], ["O", "4c", 0.4813, 0.25, 0.283]], "relaxed_in": "r²SCAN", "starting_structure": "a calculated one from the Materials Project"}, "ground_state": {"method": "r²SCAN", "program": "dft", "energy_above_hull_meV_per_atom": 0, "magnetic_order": "none"}, "notes_on_the_results": {"notes": ["No barrier is given for interstitial O, since the search in the learned potential failed to reach the saddle of a hop that may decide the barrier, and a second search, in PET-OMat, gave no sound path either. So DFT had no sound path to calculate. The search ran in the learned potential PET-MAD, in a supercell of 84 atoms that repeats every 10.4 Å, with the crystal's lattice held. The interstitial and its saddles were then relaxed again in a cell of 168 atoms (14.7 Å), whose energies are given. The potential has no notion of charge. The interstitial can rest in several forms. Form A is a pair of O atoms 2.47 Å apart that share one O2 site. Form B, which is 0.12 eV higher, is a pair of O atoms 2.32 Å apart that share one O2 site. Form C, which is 0.91 eV higher, is at (0.21, 0.75, 0.43), with 1 O at 1.45 Å. Form D, which is 1.20 eV higher, is at (0.30, 0.15, 0.47), with 1 O at 1.46 Å. Form E is 1.35 eV higher. Energies are counted from the interstitial's lowest form. The interstitial's lowest hops are one from form A to form B, of 0.91 Å in the ac plane, with its saddle at 0.14 eV; one from form B to form B, in which 3 atoms move, but not in step, by 3.46, 0.82 and 0.82 Å, at 1.09 eV in the smaller cell; one from form B to form C, of 0.82 Å along c, at 1.20 eV (0.55 in the smaller cell); one from form A to form C, of 1.44 Å along ⟨101⟩, at 1.20 eV (0.56 in the smaller cell); one from form A to form D, in which 3 atoms move together, by 2.78, 1.15 and 1.14 Å, at 1.31 eV. A saddle that is given only for the smaller cell couldn't be followed into the larger. Of 80 candidate hops, 31 were followed to a saddle. The search dropped 5 of the 80 beforehand, for lying over about 5 eV halfway or for sliding to another resting place. As the potential relaxes them, without DFT, the hops that it followed to a saddle cross the crystal along b at 1.09 eV, which is at best an upper limit. That figure doesn't count as a value. Halfway along, and roughly relaxed by the potential in the smaller cell, one hop whose saddle wasn't reached lies at 0.64 eV. The search broke down there, so that is no result. Its band had its highest image at 1.08 eV when given up, which is no result either. The search was then repeated with PET-OMat as the potential. As the potential relaxes them, without DFT, the hops that it followed to a saddle cross the crystal along a at 0.70 eV, which fails a check and may be far off. That figure doesn't count as a value. Halfway along, and roughly relaxed by the potential in the smaller cell, one hop whose saddle wasn't reached lies at 0.35 eV. The search broke down there, so that is no result. Its band had its highest image at 7.70 eV when given up, which is no result either. Every barrier, place, length and energy here, but the perfect crystal's, comes from structures that the learned potential relaxed and DFT didn't. Fixed settings of the search for hops, unless a run says otherwise: BFGS relaxes the defect's forms to 0.015 eV/Å or for 150 steps, whichever comes first. Each hop is first relaxed halfway along, in up to 5 of the roomiest ways past the atoms in between. Only hops that may bear on a barrier, and a few more, get a band, by one of those ways. Another way gets one only if its middle lies below that band's top, so a lower way can be missed. A band starts with 5 to 9 images between its ends, and has springs of 1 eV/Å² and the improved tangent. FIRE moves it to 0.3 eV/Å or for 25 steps, and then, with its top image climbing and looser limits for the others, to 0.04 eV/Å or for 80 steps. A band that passes a resting place is split there. A top image that hasn't settled is then moved on its own, by BFGS. A hop is given up if its ends relax to other places, if over 0.12 eV/Å is left on its top image, or if an atom jumps over 2.2 Å between images. In a larger cell BFGS relaxes each form and saddle to 0.01 eV/Å or for 110 steps, with a saddle kept from moving along its unstable mode, or along its band if none is found. It counts as lost there if its fastest atom's distance to one of its 4 nearest neighbours changes by over 0.3 Å. Any band still running 120 minutes into the search is stopped, and so is any relaxation at 180 minutes. Fixed settings of the denser bands in PET-MAD: up to 12 hops that still have no saddle, and may decide the easiest path or the barrier that was asked for, get such bands from two starts, and keep the lower. Those have 7 to 35 images between their ends, whatever number the run has set, and springs of 5 eV/Å². FIRE moves them whole for up to 250 steps, and only then do their top images climb, by BFGS. They are given up 220 minutes into the search, and in this potential the search's other two limits on time are 180 minutes longer than usual. Within one search, any second potential only recalculates the energies, with no atom moved, and its figures aren't given here.", "The remaining notes are on the crystal's structure and ground state.", "Learned potentials relaxed some other structures of this formula and put them higher, and DFT didn't calculate them, so one may still be lower."]}, "run_times": {"this_calculation": ["The learned potential PET-MAD, relaxations and nudged elastic bands for an interstitial's hops, then single points of the smaller cell in PET-OMat (85 atoms, at least 31 paths, minima and saddles relaxed again with 169 atoms): 4.8 h on 16 vCPUs (Intel Xeon).", "The learned potential PET-OMat, relaxations and nudged elastic bands for an interstitial's hops, then single points of the smaller cell in PET-MAD (85 atoms, at least 23 paths, minima and saddles relaxed again with 169 atoms): 4.5 h on 16 vCPUs (AMD EPYC).", "Together these used 148 vCPU-hours."]}}